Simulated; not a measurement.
{"formula": "Fe4RhIr3", "space_group": "Pmmm", "property": "altermagnetism and spin splitting", "method": {"name": "r²SCAN", "program": "dft", "known_error": "Its classing of a given order agreed with a second analysis for all 137 antiferromagnets in our tests, so it is as sure as the calculated order and structure."}, "notes": ["These values belong to the calculated collinear order, which may well not be the real one, and another order would have others.", "The values leave out spin–orbit coupling.", "The remaining notes are on the crystal's structure and ground state.", "r²SCAN puts the magnetic metals Cr, Fe and Co too low in energy beside many of their compounds, so one that has been made can seem unstable, most of all where that element is among its competing phases.", "r²SCAN can give a metal moments that are too large, or that the real one lacks, and can choose the wrong order."], "caution": "The crystal's structure or ground state is in some doubt; see the notes after the results.", "structure": {"cell": {"a": 2.994, "b": 4.221, "c": 8.439}, "sites": [["Fe", "1a", 0, 0, 0], ["Fe", "1c", 0, 0, 0.5], ["Fe", "2r", 0, 0.5, 0.2494], ["Rh", "1f", 0.5, 0.5, 0], ["Ir", "1h", 0.5, 0.5, 0.5], ["Ir", "2s", 0.5, 0, 0.2492]], "relaxed_in": "r²SCAN", "starting_structure": "a calculated one from the Alexandria database"}, "values": {"is_altermagnet": false, "largest_spin_moment_within_a_sphere_μB": 3.39}, "ground_state": {"method": "r²SCAN", "program": "dft", "energy_above_hull_meV_per_atom": 3, "magnetic_order": "antiferromagnetic"}, "notes_on_the_results": {"notes": ["In the calculated order, spins are opposed in all of the Fe1–Fe3 pairs at 2.98 Å and in all of the Fe2–Fe3 pairs at 2.99 Å. An element's sites are numbered as they come in the structure. The real crystal's pattern can be another.", "It isn't an altermagnet, since a translation takes one spin's atoms to the other's, which makes the two spins' bands the same at every k-point. None of the orders that were searched is one.", "The remaining notes are on the crystal's structure and ground state.", "The crystal's relaxation moved far from the starting structure."]}}